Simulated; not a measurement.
{"formula": "KTl2PuBr6", "space_group": "P2_1/c", "property": "orbital make-up of the electronic states", "method": {"name": "r²SCAN+U (U = 1 eV on Pu), with Löwdin's projections of the states", "program": "dft", "known_error": "We haven't tested it with a U on an f shell, and without a U another choice of orbitals often changes a share by 10 to 60% of itself, and typically moves a centre by 0.1 eV, or by 0.3 for an early metal's d and 0.7 for a metal's p."}, "notes": ["The DFT code projects the states on free atoms' orbitals, made orthogonal by Löwdin's method, and our own script averages over energy, so counts and shares are approximate.", "A shell's centre is the mean energy of the middle 80% of its filled states, over all its element's atoms, and its marks are the means around their 10% and 90% points. Its count includes its share of the bonds, so a formally empty shell has one too.", "Energies are from the valence-band top, and states are counted down to −12 eV, or −17 for K 3p, Tl 6s, Tl 6p, Pu 6d and Br 4p. A shell may have gaps between its marks, so its centre is a mean and needn't be a level. Weight in a distant band can pull a mark far out, and the centre too.", "The U lowers the filled states of the shell that it acts on and raises the empty ones, so these figures depend on its size.", "In reality the 5f states of Pu are much changed by spin–orbit coupling and by correlation, which are left out, so their figures are only a rough guide.", "The shares of the highest filled and the lowest empty state are means over any states that are degenerate with them. Those within 0.3 eV can differ, since a flatter band nearby can outweigh that state.", "The rest of the states lies in shells that aren't named, such as most elements' outer s, or in no orbital, as between the atoms. Most metals' empty p shells aren't projected on, so their neighbours' counts and shares take in part of that weight.", "The d shell of Pu is wide enough to take in part of the neighbours' states, so its weight in the filled states can be too high.", "These states are calculated without spin–orbit coupling, which would split Br 4p and Tl 6p.", "The remaining notes are on the crystal's structure and ground state.", "With spin–orbit coupling a gap in r²SCAN+U is usually too narrow, so it needn't be nearer the real one than the gap without.", "r²SCAN+U can choose the wrong magnetic order, or give one to a crystal that really has none."], "caution": "The crystal's structure or ground state is in some doubt; see the notes after the results.", "values": {"filled_shells": {"K 3p": {"electrons_per_atom": 6.0, "centre_eV": -12.76, "lower_mark_eV": -12.9, "upper_mark_eV": -12.7}, "Tl 6s": {"electrons_per_atom": 2.0, "centre_eV": -3.81, "lower_mark_eV": -4.8, "upper_mark_eV": -0.9}, "Tl 6p": {"electrons_per_atom": 0.7, "centre_eV": null, "lower_mark_eV": null, "upper_mark_eV": -1.5}, "Pu 6d": {"electrons_per_atom": 1.9, "centre_eV": null, "lower_mark_eV": null, "upper_mark_eV": -1.7}, "Pu 5f": {"electrons_per_atom": 5.2, "centre_eV": -0.56, "lower_mark_eV": -1.9, "upper_mark_eV": 0.0}, "Br 4p": {"electrons_per_atom": 5.4, "centre_eV": -1.93, "lower_mark_eV": -3.0, "upper_mark_eV": -1.1}}, "shares_within_0.3_eV_of_the_valence_band_top_percent": {"Pu 5f": 86, "Br 4p": 12, "Tl 6s": 1, "the rest": 1}, "shares_within_0.3_eV_of_the_conduction_band_bottom_percent": {"Pu 5f": 92, "Br 4p": 7, "the rest": 1}, "shares_of_the_highest_filled_state_percent": {"Pu 5f": 93, "Br 4p": 4, "Tl 6s": 2, "the rest": 1}, "shares_of_the_lowest_empty_state_percent": {"Pu 5f": 93, "Br 4p": 5, "the rest": 2}, "other_spins_edge_below_the_valence_band_top_eV": 0.61, "other_spins_edge_above_the_conduction_band_bottom_eV": 1.6, "top_and_bottom_have_opposite_spins": false}, "structure": {"cell": {"a": 7.696, "b": 8.604, "c": 13.162, "beta": 121.76}, "sites": [["K", "2a", 0, 0, 0], ["Tl", "4e", 0.2004, 0.0867, 0.7355], ["Pu", "2d", 0.5, 0, 0.5], ["Br", "4e", 0.1407, 0.1679, 0.4518], ["Br", "4e", 0.262, 0.7149, 0.4216], ["Br", "4e", 0.4062, 0.0614, 0.2613]], "relaxed_in": "r²SCAN+U (U = 1 eV on Pu)", "starting_structure": "a calculated one from the Alexandria database"}, "ground_state": {"method": "r²SCAN+U", "program": "dft", "energy_above_hull_meV_per_atom": 18, "magnetic_order": "ferromagnetic", "kind_of_order_is_decided_in_this_method": false}, "notes_on_the_results": {"notes": ["Part of Tl 6p lies far down, among the s bands, which pull its lower mark down to −14.1 eV, and can pull its centre too, which comes out at −3.81 eV, so neither is given as a value.", "Part of Pu 6d lies far down, among the s bands, which pull its lower mark down to −14.2 eV, and can pull its centre too, which comes out at −4.64 eV, so neither is given as a value.", "The highest energy at which K 3p holds most of the states is −12.72 eV, and the next band begins 2.35 eV above that.", "The remaining notes are on the crystal's structure and ground state.", "The ground state's moments on plutonium are the spins alone, without the orbital moments that spin–orbit coupling brings. The real moments on plutonium, and their order, may be quite different, or they may vanish.", "The magnetic order is undecided, since the lowest states are too close to rank with confidence. The spins lie 7.7 Å or more apart and hardly couple, so they would be paramagnetic at all but the lowest temperatures.", "The electrons with a U may settle in several states, and this is the lowest that a search found in this cell."]}, "run_times": {"this_property": ["r²SCAN+U single point with density of states (20 atoms, 36 k-points, 280-point k-mesh for the density of states, spin-polarised): 3.0 min on 16 vCPUs (Intel Xeon)."]}}